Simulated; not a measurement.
{"formula": "YIrAl", "space_group": "Pnma", "property": "plasma frequency and Fermi velocity", "method": {"name": "r²SCAN", "program": "The DFT code and BoltzTraP2 26.3.1", "known_error": "In our tests on 28 metals, its plasma frequencies missed the measured ones by 13% in the median and were mostly too high, most of all in the magnets Fe and FeSn, at 1.7 and 2.6 times the measured."}, "notes": ["BoltzTraP2 interpolated the bands from 1050 irreducible k-points. The sums over the Fermi surface are at 300 K, without spin–orbit coupling. The plasma frequency is Drude's, unscreened. All electrons are taken to have one mean free path λ, which isn't calculated. Correlations that make electrons heavier are left out."], "values": {"plasma_frequency_eV": 3.44, "rms_fermi_velocity_1e5_m_per_s": 3.9, "resistivity_times_mean_free_path_1e-16_ohm_m2": 17.3, "lowest_plasma_frequency_eV": 2.02, "highest_plasma_frequency_eV": 4.4, "resistivity_times_mean_free_path_along_best_axis_1e-16_ohm_m2": 10.9, "resistivity_times_mean_free_path_along_worst_axis_1e-16_ohm_m2": 48.4}, "structure": {"cell": {"a": 6.869, "b": 4.219, "c": 7.904}, "sites": [["Y", "4c", 0.0311, 0.25, 0.1794], ["Ir", "4c", 0.2701, 0.25, 0.8794], ["Al", "4c", 0.1387, 0.25, 0.5603]], "relaxed_in": "r²SCAN", "starting_structure": "a calculated one from the Materials Cloud three-dimensional crystals database, as copied in the data set Massive Atomic Diversity"}, "ground_state": {"method": "r²SCAN", "program": "dft", "energy_above_hull_meV_per_atom": 0, "magnetic_order": "none"}, "notes_on_the_results": {"notes": ["The plasma frequency is 4.40 eV along b, 3.47 along a and 2.02 along c, with a root mean square of 3.44.", "The resistivity times λ is 10.9 × 10⁻¹⁶ Ω m² along b, 16.5 along a and 48.4 along c, with a harmonic mean of 17.3."]}, "run_times": {"this_property": ["r²SCAN single point with band energies, 7 runs (12 atoms, 200 k-points): from 7 s (bands at 69 k-points) to 47 s (bands at 1,050 k-points) on 16 vCPUs (AMD EPYC), summing to 2.1 min.", "BoltzTraP2, band interpolation and Boltzmann transport, 4 runs (12 atoms, 7 bands): from 3 s (69 irreducible k-points) to 9 s (1,050 irreducible k-points) on 4 vCPUs (Intel Xeon), summing to 20 s.", "Together these used 34 vCPU-minutes."]}}